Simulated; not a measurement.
{"formula": "K2UB2O7", "space_group": "C2/c", "property": "relaxed structure and formation energy", "method": {"name": "r²SCAN", "program": "dft", "known_error": "On compounds of Pa to Cm in our tests, with or without rVV10, it missed over 50 measured formation enthalpies by 0.07 to 0.08 eV per atom and 147 volumes by 2.2% on average. Its competing phases and elements may have used any of our builds. Put on one zero, their energies agreed within 0.13 meV per atom in nine of ten, but about one magnetic run in fifty ended in another state."}, "notes": ["A learned potential took the relaxation's first steps, and DFT finished it. No distortion of lower symmetry was looked for, except any that an order of spins or orbitals brings, so the crystal may be unstable against one.", "The values with spin–orbit coupling rest on a further run, with no atom moved. All the others leave it out. With Pa to Cm we haven't tested the coupling's effect on the formation energy against measurement, and it can differ much between functionals and between programs.", "The hull is built from a list of measured and predicted phases of these elements, in the same method. Most of those were relaxed by a learned potential and then loosely by DFT, which in a few left the potential's cell as it was.", "In our tests the cohesive energies of Th to Cm missed by up to 1 eV per atom.", "A label such as O1 counts that element's sites, in the structure's order.", "The formation energy is relative to bcc K, α-U, α-rhombohedral B and O₂ molecules.", "Our list of phases has no other structure of this formula, so none was compared.", "Uranium has no stable isotope, so this crystal is radioactive.", "Where empty 5f levels set the gap, that in r²SCAN can be far narrower than a hybrid functional's, and we haven't tested it against measurement.", "With spin–orbit coupling a gap in r²SCAN is usually too narrow, so it needn't be nearer the real one than the gap without."], "structure": {"cell": {"a": 12.169, "b": 5.169, "c": 12.236, "beta": 112.71}, "sites": [["K", "8f", 0.1026, 0.2243, 0.6585], ["U", "4c", 0.25, 0.25, 0], ["B", "8f", 0.0777, 0.2511, 0.3578], ["O", "4e", 0, 0.1452, 0.25], ["O", "8f", 0.1063, 0.4949, 0.8681], ["O", "8f", 0.1211, 0.0787, 0.4492], ["O", "8f", 0.2003, 0.3273, 0.1209]], "relaxed_in": "r²SCAN", "before_relaxation": {"source": "a calculated one from the Open Quantum Materials Database", "space_group": "C2/c", "cell": {"a": 11.946, "b": 5.181, "c": 12.04, "beta": 111.22}, "sites": [["K", "8f", 0.1032, 0.2248, 0.6595], ["U", "4c", 0.25, 0.25, 0], ["B", "8f", 0.0767, 0.253, 0.3579], ["O", "4e", 0, 0.1434, 0.25], ["O", "8f", 0.1049, 0.4923, 0.8662], ["O", "8f", 0.1198, 0.0831, 0.451], ["O", "8f", 0.1969, 0.3247, 0.1225]]}}, "values": {"formation_energy_eV_per_atom": -2.802, "energy_above_hull_meV_per_atom": 0, "cohesive_energy_eV_per_atom": 6.09, "band_gap_eV": 2.5, "gap_is_direct": true, "least_direct_gap_eV": 2.5, "density_g_per_cm3": 4.21, "volume_Å3_per_atom": 14.79, "magnetic_order": "none", "formation_energy_with_spin_orbit_eV_per_atom": -2.817, "band_gap_with_spin_orbit_eV": 2.33, "least_direct_gap_with_spin_orbit_eV": 2.33, "dimensions_of_bonding": 3, "is_polar": false, "nearest_neighbours_Å": {"B–O": 1.35, "U–O": 1.84, "K–O": 2.72}, "neighbours": {"K": "8 O at 2.72 to 3.19 Å [4 more O at 3.81 to 3.87 Å]", "U": "6 O (2 at 1.84, 2 at 2.23 and 2 at 2.26 Å, the nearest two 180° apart) [UO₆ octahedron, uneven bonds]", "B": "3 O (1 at 1.35, 1 at 1.37 and 1 at 1.40 Å)", "O1": "2 B at 1.40 Å (134° apart) and 2 K at 2.75 Å", "O2 and O3": "1 B at 1.35 to 1.37 Å, 1 U at 2.23 to 2.26 Å and 2 K at 2.76 to 2.97 Å", "O4": "1 U at 1.84 Å and 3 K (1 at 2.72, 1 at 2.85 and 1 at 3.19 Å)"}, "shortest_distances_of_other_pairs_Å": {"K–B": 3.25, "K–U": 3.86, "K–K": 3.95}, "lowest_mixture_of_other_formulas": [{"formula": "K2B4O7", "space_group": "P-1", "share_of_atoms": 0.542, "formation_energy_eV_per_atom": -2.569, "structure_is_from": "the Materials Project"}, {"formula": "K2U2O7", "space_group": "P2_1", "share_of_atoms": 0.458, "formation_energy_eV_per_atom": -3.075, "structure_is_from": "the Materials Project"}], "energy_above_that_mixture_meV_per_atom": -1}, "notes_on_the_results": {"notes": ["Through its 6 O, U shares corners with 4 B. Through its 3 O, B shares corners with 2 U and 1 B (B–O–B 134°). That count leaves out K.", "The relaxed crystal is itself among the listed phases, one from OQMD.", "No moments survive from a start with parallel spins.", "The band gap is direct, at Γ. The conduction bands are as low at the zone-boundary point k = (0.5, 0.5, −0.5), to within 0.01 eV. Here k is in the reciprocal axes of the conventional cell."]}, "run_times": {"relaxation_and_ground_state": ["The learned potential PET-OMat, first guess at the structure, which DFT may not use (24 atoms): 10 s on 4 vCPUs (AMD EPYC).", "r²SCAN single point, 2 runs (24 atoms): 11 s (30 k-points, spin-polarised) and 19 s (120 k-points) on 16 vCPUs (Intel Xeon).", "r²SCAN single point (24 atoms, 25 k-points): 20 s on 4 vCPUs (Intel Xeon).", "r²SCAN relaxation (24 atoms, 30 k-points, 11 steps): 66 s on 16 vCPUs (Intel Xeon).", "r²SCAN single point with band energies (24 atoms, 30 k-points, bands at 74 k-points): 19 s on 16 vCPUs (Intel Xeon).", "r²SCAN single point with band energies (24 atoms, 30 k-points, bands at 12 k-points): 31 s on 4 vCPUs (Intel Xeon).", "r²SCAN+SOC single point with band energies, 2 runs (24 atoms, 25 k-points): 21 s (bands at 11 k-points) and 52 s (with a search for the band edges over many further k-points) on 16 vCPUs (Intel Xeon).", "Together these used 54 vCPU-minutes."]}}